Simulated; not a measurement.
{"formula": "CeCoOSe2", "space_group": "C2/m", "property": "altermagnetism and spin splitting", "method": {"name": "r²SCAN", "program": "dft", "known_error": "Its classing of a given order agreed with a second analysis for all 137 antiferromagnets in our tests, so it is as sure as the calculated order and structure."}, "notes": ["These values belong to the calculated collinear order, which may well not be the real one, and another order would have others.", "The remaining notes are on the crystal's structure and ground state.", "r²SCAN leaves the 4f electron of trivalent Ce at the Fermi level, which can make an insulator a metal. A partly filled 4f shell has several states in r²SCAN, and a calculation can end in one that is up to 0.1 eV per atom above the lowest.", "Without a U, r²SCAN can turn an insulating sulfide or selenide with moments into a metal, as r²SCAN did GaV₄S₈ in our tests, though most such metals had no gap in HSE06 either.", "r²SCAN can give a metal moments that are too large, or that the real one lacks, and can choose the wrong order."], "values": {"is_altermagnet": false, "largest_spin_moment_within_a_sphere_μB": 2.33}, "structure": {"cell": {"a": 11.182, "b": 3.834, "c": 8.18, "beta": 91.07}, "sites": [["Ce", "4i", 0.2291, 0, 0.3057], ["Co", "2a", 0, 0, 0], ["Co", "2d", 0, 0.5, 0.5], ["O", "4i", 0.3261, 0, 0.5619], ["Se", "4i", 0.0472, 0, 0.711], ["Se", "4i", 0.3639, 0, 0.9748]], "relaxed_in": "r²SCAN", "starting_structure": "a calculated one, made by putting other elements into a structure from the Materials Project or the Crystallography Open Database and relaxing it with the learned potential PET-OMat"}, "ground_state": {"method": "r²SCAN", "program": "dft", "energy_above_hull_meV_per_atom": 66, "magnetic_order": "antiferromagnetic"}, "notes_on_the_results": {"notes": ["In the calculated order, Co spins are parallel out to 3.83 Å, and opposed in all of the Co2–Co2 pairs at 5.91 Å and in none at 7.67 Å. In the calculated order, Ce spins are opposed in all of the Ce–Ce pairs at 3.73 Å and in none at 3.83 Å. An element's sites are numbered as they come in the structure. The real crystal's pattern can be another.", "It isn't an altermagnet, since a translation takes one spin's atoms to the other's, which makes the two spins' bands the same at every k-point. None of the orders that were searched is one."]}}